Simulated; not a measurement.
{"formula": "NiIr3Sb8", "space_group": "P2/m", "property": "Mössbauer parameters", "of": {"nucleus": "121Sb"}, "method": {"name": "r²SCAN", "program": "dft", "known_error": "In our tests its isomer shifts missed 16 measured ones by 0.5 mm/s on average, and its quadrupole couplings missed 83 measured ones of various elements, three of them Sb's, by 10% in the median."}, "notes": ["The parameters are for atoms at rest. Velocities are for the γ ray of 37.13 keV. The coupling is eQVzz, for the ground level's tabulated quadrupole moment Q of −543 mb (Stone, IAEA, INDC(NDS)-0833, 2021). A site's number counts its element's sites in the structure's order.", "The isomer shift is against InSb, from the density at the nucleus by a straight line that is fitted to the measured shifts of 16 sites. In our tests that line put InSb itself at +0.47 mm/s, and not at zero. How well it ranks similar crystals hasn't been tested.", "Spin–orbit coupling is left out, which can move the gradients at and beside Ir and Sb. In our tests it moved some heavy elements' by next to nothing, and Bi's in Bi₂Se₃ by over half."], "structure": {"cell": {"a": 5.412, "b": 3.806, "c": 13.036, "beta": 89.94}, "sites": [["Ni", "1a", 0, 0, 0], ["Ir", "1c", 0, 0, 0.5], ["Ir", "2n", 0.4985, 0.5, 0.7535], ["Sb", "2m", 0.2025, 0, 0.1776], ["Sb", "2m", 0.2057, 0, 0.6826], ["Sb", "2n", 0.2859, 0.5, 0.9345], ["Sb", "2n", 0.2963, 0.5, 0.4304]], "relaxed_in": "r²SCAN", "starting_structure": "a calculated one, made by putting other elements into a structure from the Materials Project or the Crystallography Open Database and relaxing it with the learned potential PET-OMat"}, "values": {"sites": {"Sb1": {"isomer_shift_mm_per_s": -0.16, "quadrupole_coupling_mm_per_s": 3.79, "Vzz_1e21_V_per_m2": -8.65, "asymmetry": 0.41, "Vzz_axis": "at 20° to its shortest bond (to Ni)"}, "Sb2": {"isomer_shift_mm_per_s": 0.18, "quadrupole_coupling_mm_per_s": 6.86, "Vzz_1e21_V_per_m2": -15.6, "asymmetry": 0.34, "Vzz_axis": "towards a neighbouring Ir"}, "Sb3": {"isomer_shift_mm_per_s": -0.38, "quadrupole_coupling_mm_per_s": 6.76, "Vzz_1e21_V_per_m2": -15.4, "asymmetry": 0.34, "Vzz_axis": "towards a neighbouring Ir"}, "Sb4": {"isomer_shift_mm_per_s": 0.17, "quadrupole_coupling_mm_per_s": 5.87, "Vzz_1e21_V_per_m2": -13.4, "asymmetry": 0.22, "Vzz_axis": "towards a neighbouring Ir"}}, "mean_isomer_shift_mm_per_s": -0.05}, "ground_state": {"method": "r²SCAN", "program": "dft", "energy_above_hull_meV_per_atom": 49, "magnetic_order": "none"}, "notes_on_the_results": {"notes": ["By Löwdin's projections, Sb2's valence shell holds 1.68 s and 3.24 p electrons, of which the p orbital along the axis of Vzz holds 1.16 electrons, and the two across it 1.04 each on average; Sb3's valence shell holds 1.72 s and 3.32 p electrons, of which the p orbital along the axis of Vzz holds 1.18 electrons, and the two across it 1.07 each on average; Sb4's valence shell holds 1.68 s and 3.25 p electrons, of which the p orbital along the axis of Vzz holds 1.15 electrons, and the two across it 1.05 each on average. These counts move charge from anions to cations, so they compare only between sites with like neighbours, and to about 0.03 electron. In our tests an imbalance of under 0.2 electron followed the gradient poorly. In a few test crystals an s electron was worth about −19 mm/s of shift, and a p electron +1."]}, "run_times": {"this_property": ["r²SCAN single point with electric field gradients, 2 runs (12 atoms): 16 s (320 k-points) and 24 s (702 k-points) on 16 vCPUs (AMD EPYC).", "r²SCAN single point (12 atoms, 320 k-points): 19 s on 16 vCPUs (AMD EPYC).", "Together these used 16 vCPU-minutes."]}}